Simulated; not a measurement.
{"formula": "LaCu10Ag", "space_group": "Pmmm", "property": "orbital make-up of the electronic states", "method": {"name": "r²SCAN, with Löwdin's projections of the states", "program": "our DFT code", "known_error": "In our tests on 61 crystals, our DFT code and VASP agreed within 0.05 eV on a centre and 1 point on a share nine times in ten, but another choice of orbitals often changes a share by 10 to 60% of itself, and typically moves a centre by 0.1 eV, or by 0.3 for an early metal's d and 0.7 for a metal's p."}, "notes": ["Our DFT code projects the states on free atoms' orbitals, made orthogonal by Löwdin's method, and our own script averages over energy, so counts and shares are approximate.", "A shell's centre is the mean energy of the middle 80% of its filled states, over all its element's atoms, and its marks are the means around their 10% and 90% points. Its count includes its share of the bonds, so a formally empty shell has one too.", "Energies are from the Fermi level, and states are counted down to −12 eV, or −17 for La 5d. A shell may have gaps between its marks, so its centre is a mean and needn't be a level. Weight in a distant band can pull a mark far out, and the centre too.", "Densities of states are of both spins, and are converged to about 5%, except beside narrow peaks and in dips. Those at the Fermi level are averaged over about 0.1 eV, so beside a steep edge they take in its tail.", "The d shell of La is wide enough to take in part of the neighbours' states, so its weight in the filled states and at the Fermi level can be too high.", "The f shell of La is empty in the free atom, so its count is mixed in from other states, and its weight in the filled states and at the Fermi level depends much on the projection."], "caution": "Some of these results are doubtful; see the notes after them.", "values": {"filled_shells": {"La 5d": {"electrons_per_atom": 2.5, "centre_eV": -3.02, "lower_mark_eV": -5.7, "upper_mark_eV": -0.3}, "La 4f": {"electrons_per_atom": 0.2, "centre_eV": -2.42, "lower_mark_eV": -4.4, "upper_mark_eV": -0.3}, "Cu 3d": {"electrons_per_atom": 9.8, "centre_eV": -3.12, "lower_mark_eV": -4.5, "upper_mark_eV": -2.0}, "Ag 4d": {"electrons_per_atom": 9.9, "centre_eV": -4.64, "lower_mark_eV": -5.6, "upper_mark_eV": -3.0}}, "states_at_the_fermi_level_per_eV_per_atom": 0.3, "mean_states_per_eV_per_atom_in_ranges_from_the_fermi_level": {"−1.5 to 0 eV": 0.32, "−0.3 to 0 eV": 0.3, "0 to 0.3 eV": 0.36, "0 to 1.5 eV": 0.42}, "shares_at_the_fermi_level_percent": {"Cu 3d": 23, "La 5d": 21, "La 4f": 2, "Ag 4d": 1, "the rest": 53}, "states_at_the_fermi_level_per_eV_per_atom_of_its_element": {"La 5d": 0.76, "La 4f": 0.072, "Cu 3d": 0.082, "Ag 4d": 0.023}}, "structure": {"cell": {"a": 4.077, "b": 4.948, "c": 8.571}, "sites": [["La", "1a", 0, 0, 0], ["Cu", "1d", 0.5, 0, 0.5], ["Cu", "1f", 0.5, 0.5, 0], ["Cu", "2q", 0, 0, 0.348], ["Cu", "2r", 0, 0.5, 0.191], ["Cu", "4v", 0.5, 0.2516, 0.2571], ["Ag", "1g", 0, 0.5, 0.5]], "relaxed_in": "r²SCAN", "starting_structure": "a calculated one from the Alexandria database"}, "ground_state": {"method": "r²SCAN", "program": "our DFT code", "energy_above_hull_meV_per_atom": 75, "magnetic_order": "none"}, "notes_on_the_results": {"notes": ["Within 1.5 eV of the Fermi level the density of states, per eV and atom and averaged over about 0.1 eV, is highest (0.49) at +0.65 eV. Within 1.5 eV of the Fermi level it is lowest (0.27) at −0.75 eV.", "The rest of the states lies in shells that aren't named, such as most elements' outer s, or in no orbital, as between the atoms. At the Fermi level it is so large that the named shells are a poor description. Most metals' empty p shells aren't projected on, so their neighbours' counts and shares take in part of that weight."]}, "run_times": {"this_property": ["Our DFT code, r²SCAN single point with density of states (12 atoms, 252 k-points, 1,664-point k-mesh for the density of states): 53 s on 16 vCPUs (Intel Xeon)."]}}